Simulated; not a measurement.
{"formula": "MnO", "space_group": "Fm-3m", "property": "the gap in a hybrid made for molecules, with unscreened exchange at long range", "method": {"name": "a long-range corrected hybrid, starting from the crystal as relaxed in r²SCAN+U (U = 1.7 eV on Mn)", "program": "dft", "settings": {"hybrid": "LC-wPBE"}, "run_in": "LC-ωPBE", "as_run": ["The DFT code calculated the crystal as relaxed in r²SCAN+U, with no atom moved and in its magnetic order, in LC-ωPBE, which has no exact exchange at short range and 100% at long range, on PBE."], "in_general": "CAM-B3LYP (Yanai et al., 2004) and LC-ωPBE (Vydrov and Scuseria, 2006) lack a crystal's screening. Spin–orbit coupling and zero-point motion are left out. Allowing for those, in our tests CAM-B3LYP's gaps were 1 to 3 eV too wide in semiconductors and main-group oxides, and LC-ωPBE's 4 to 5, reaching 5 and 7 with partly filled d shells. CAM-B3LYP was within about 1 eV in alkali halides and alkaline-earth fluorides. The DFT code gives the levels and the moments. Our own scripts find the band edges, taking levels between the k-mesh's points from a like hybrid of shorter range."}, "notes": ["The DFT code calculated the crystal as relaxed in r²SCAN+U, with no atom moved and in its magnetic order, in LC-ωPBE, which has no exact exchange at short range and 100% at long range, on PBE."], "values": {"band_gap_by_LC-ωPBE_in_eV": 8.23}, "structure": {"cell": {"a": 4.442}, "sites": [["Mn", "4a", 0, 0, 0], ["O", "4b", 0.5, 0.5, 0.5]], "relaxed_in": "r²SCAN+U (U = 1.7 eV on Mn)", "starting_structure": "a measured one from the Crystallography Open Database"}, "notes_on_the_results": {"notes": ["Band gap (LC-ωPBE): 8.23 eV, indirect. The least direct gap is 9.01 eV. That is in the zone of the magnetic cell, which is twice as large as the crystal's primitive cell and folds its bands. r²SCAN+U's own gap is 2.09 eV, and its least direct gap is 2.70 eV.", "Moments in LC-ωPBE: Mn 4.27 (4.25 before) μB, with a net moment of 0.00 μB per formula unit."]}, "run_times": {"this_calculation": ["LC-ωPBE single point (4 atoms, 196 k-points, spin-polarised): 11 s on 16 vCPUs (Intel Xeon).", "The DFT code, double-range-separated hybrid single point with band energies (4 atoms, 196 k-points, bands at 4 k-points, spin-polarised): 61 s on 16 vCPUs (Intel Xeon).", "Together these used 19 vCPU-minutes."]}}